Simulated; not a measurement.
{"formula": "Zn2NF", "space_group": "I-42d", "property": "spin–orbit splittings at the band edges", "method": {"name": "r²SCAN with spin–orbit coupling", "program": "dft", "known_error": "In our tests on 11 semiconductors with no atom heavier than tellurium, r²SCAN's split-off energies were typically 5% under the measured ones (in Carrier and Wei, arXiv:cond-mat/0403409), while its gaps are usually too narrow, and its spin splittings have had only one test against measurement (Sakano et al., arXiv:1205.3005)."}, "notes": ["The bands, and so the gap, were made self-consistent with spin–orbit coupling, with no atom moved.", "Coordinates of k are in the reciprocal axes of the conventional cell.", "The remaining notes are on the crystal's structure and ground state.", "The gap in r²SCAN is typically 20 to 30% too narrow, by our tests."], "caution": "The crystal's structure or ground state is in some doubt; see the notes after the results.", "structure": {"cell": {"a": 4.636, "c": 9.806}, "sites": [["Zn", "8d", 0.1866, 0.25, 0.125], ["N", "4a", 0, 0, 0], ["F", "4b", 0, 0, 0.5]], "relaxed_in": "r²SCAN", "starting_structure": "a calculated one from the Alexandria database"}, "values": {"r²SCAN_gap_without_the_coupling_eV": 1.32, "r²SCAN_gap_with_the_coupling_eV": 1.31, "valence_top_at": "near k = (0.35, 0.35, 0)", "conduction_bottom_at": "Γ", "valence_spin_splitting_meV": 8, "conduction_spin_splitting_meV": 0, "conduction_spin_splitting_coefficient_α_eV_Å": "under 0.05"}, "measured": ["Measured on Zn2NF (phase not stated): band gap 2.8 eV."], "ground_state": {"method": "r²SCAN", "program": "dft", "energy_above_hull_meV_per_atom": 29, "magnetic_order": "none"}, "notes_on_the_results": {"notes": ["Without the coupling, neither edge is a threefold level that lies clear of the other bands, so no split-off energy is given.", "Spins at the valence edge: the band's two branches lie 8.4 meV apart. The edge is a valley away from the k-points at which time reversal makes them meet, so it has no linear coefficient. Of such points the band comes nearest to the edge at the zone-boundary point k = (0.5, 0.5, 0), 12 meV lower, near which its branches part by 2αk, with α of 0.05 eV Å along [1 1 0], under 0.05 along [0 0 1], and next to nothing at right angles to both.", "Spins at the conduction edge: the band's two branches lie within 1 meV of each other. Near Γ they have no splitting that is linear in k, or one with a coefficient under 0.05 eV Å.", "The remaining notes are on the crystal's structure and ground state.", "The crystal lies 29 meV per atom above another structure of this formula, one from our own calculations in space group Pbam."]}, "run_times": {"this_property": ["r²SCAN+SOC single point with band energies (8 atoms, 75 k-points, with a search for the band edges over many further k-points): 10 s on 16 vCPUs (AMD EPYC)."]}}